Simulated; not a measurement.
{"formula": "ZnAs2F8", "space_group": "C2/c", "property": "refractive index and optical absorption", "method": {"name": "r²SCAN+rVV10 by independent particles, moved to HSE06's gap, without excitons, local fields, phonons or spin–orbit coupling", "program": "dft", "known_error": "In our tests on 54 crystals with direct gaps over 1.2 eV, it missed the refractive index measured below the gap by 3% on average, while Abbe numbers were about a quarter too high, and absorption near the edge was often only half the measured."}, "notes": ["Local fields would lower the index and the absorption most for light polarised perpendicular to its layers. In our tests on four layered semiconductors, that index less the one within the layers was 0.2 to 0.6 too high, so a large birefringence may be half the real one, and a small one many times too small or of the wrong sign.", "The onsets rest on HSE06's gap, which is too narrow in such halides, and leave out excitons, which lower a real edge and so take back part of that error. In our tests on five, that gap lay from 1.5 eV under the measured edge of absorption to 0.3 above it.", "Coordinates of k are in the reciprocal axes of the conventional cell.", "The remaining notes are on the crystal's structure and ground state.", "The gap of a halide in r²SCAN+rVV10 is typically 25 to 35% too narrow, by our tests."], "values": {"refractive_index_at_long_wavelengths": 1.59, "electronic_permittivity": 2.54, "refractive_index_at_589_nm": 1.61, "refractive_index_at_589_nm_by_polarisation": {"at 5° from a": 1.56, "along b": 1.64, "nearly perpendicular to the ab plane": 1.64}, "birefringence_at_long_wavelengths": 0.074, "birefringence_at_589_nm": 0.081, "abbe_number": 46, "onset_of_direct_absorption_at_1_per_μm_eV": 6.56, "onset_above_band_gap_eV": 0.13, "onset_of_direct_absorption_at_10_per_μm_eV": 6.81, "direct_absorption_at_589_nm_per_μm": 0, "efficiency_of_an_ideal_solar_cell_0.5_μm_thick_by_direct_absorption_percent": 0.0}, "structure": {"cell": {"a": 11.529, "b": 5.706, "c": 10.209, "beta": 113.14}, "sites": [["Zn", "4e", 0, 0.1731, 0.25], ["As", "8f", 0.1281, 0.3313, 0.6191], ["F", "8f", 0.0356, 0.357, 0.9304], ["F", "8f", 0.088, 0.1204, 0.4623], ["F", "8f", 0.1249, 0.1011, 0.7378], ["F", "8f", 0.1314, 0.3976, 0.2584]], "relaxed_in": "r²SCAN+rVV10", "starting_structure": "a calculated one from the Alexandria database"}, "ground_state": {"method": "r²SCAN+rVV10", "program": "dft", "energy_above_hull_meV_per_atom": 97, "magnetic_order": "none"}, "notes_on_the_results": {"notes": ["Every transition is moved up by 1.11 eV, which makes the least direct gap 6.43 eV, as in HSE06. That is also its band gap.", "The transition across r²SCAN+rVV10's least direct gap, at the zone-boundary point k = (1, 0, 0), is forbidden or nearly so: its Kane energy 2|p|²/m is under 0.01 eV. The first transition at that point whose mean Kane energy is 1 eV or more lies 0.52 eV higher.", "Some polarisation reaches 1 per μm at 6.49 eV, and at 6.75 eV all of them do, a spread of 0.26 eV. The first polarisation lies at 47° from c and the last at 12° from a, 78° apart.", "Up to 13 eV, the mean ε₂, smoothed by 0.1 eV, has peaks of 3.2 at 7.3 eV and 3.5 at 8.7 eV."]}, "run_times": {"this_property": ["HSE06 single point with band energies (22 atoms, 25 k-points, bands at 9 k-points): 26 s on 16 vCPUs (AMD EPYC).", "r²SCAN+rVV10 single point with independent-particle optics (22 atoms, 64 k-points, 165 bands, k·p interpolation between the k-points): 32 s on 16 vCPUs (AMD EPYC).", "r²SCAN+rVV10 single point with independent-particle optics (22 atoms, 64 k-points, 1 k-point for the optics, 42 empty bands): 20 s on 16 vCPUs (AMD EPYC).", "Together these used 21 vCPU-minutes."]}}